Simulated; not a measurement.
{"formula": "Gd3UO7", "space_group": "P-1", "property": "effective masses", "method": {"name": "r²SCAN+U without spin–orbit coupling or phonons, as the bare bands' conductivity masses, averaged over each edge's carriers at 300 K", "program": "The DFT code and BoltzTraP2 26.3.1"}, "notes": ["A carrier's mass is the harmonic mean over directions.", "The distance to the next band is the least at one k-point, among the states within 0.1 eV of the edge.", "A density-of-states mass is that of one band with both spins which would hold as many carriers.", "The moments are held in their order, which a real crystal may have lost at 300 K. Another order, even of nearly the same energy, can halve or double a heavy mass.", "Values are capped at 50 mₑ. A heavier mass is only rough, and the interpolation's noise can make it far too light.", "These masses can depend strongly on the U, and with the same U two codes differed by a quarter in one of our tests. Real carriers in such a crystal may hop as small polarons, which are left out.", "In reality an actinide's 5f bands are much changed by spin–orbit coupling and by correlation, which are left out, so the figures for any edge that is made of them are only a rough guide.", "Coordinates of k are in the reciprocal axes of the conventional cell.", "The remaining notes are on the crystal's structure and ground state.", "The ground state's moments on uranium are the spins alone, without the orbital moments that spin–orbit coupling brings. The real moments on uranium, and their order, may be quite different, or they may vanish.", "In our tests on UO₂, CeO₂ and CeF₃, the gap in r²SCAN+U was about 1 to 3 eV too narrow (against the measured gaps in Chen and Kaltsoyannis, J. Phys. Chem. C 126, 11426, 2022; Lukens et al., Chemical Science, 2023; and Itoh et al., Journal of Luminescence, 2009).", "With spin–orbit coupling a gap in r²SCAN+U is usually too narrow, so it needn't be nearer the real one than the gap without.", "r²SCAN+U can choose the wrong magnetic order, or give one to a crystal that really has none."], "caution": "Some of these results are doubtful; see the notes after them.", "values": {"electron_mass_mₑ": 14, "electron_masses_by_direction_mₑ": {"at 2° from c": 5.8, "at 23° from [1−10]": 45, "at 18° from [110]": "over 50"}, "electron_density_of_states_mass_mₑ": 11, "effective_density_of_conduction_states_at_300_K_per_cm3": 8.5e+20, "conduction_bottom_at": "zone-boundary point k = (0.5, 0, 0)", "distance_to_the_next_conduction_band_of_its_spin_eV": 0.0, "distance_to_the_conduction_bottom_of_the_other_spin_eV": 0.14, "hole_mass_mₑ": "over 50", "hole_masses_by_direction_mₑ": {"at 9° from c": "over 50", "at 20° from b": "over 50", "at 22° from the normal to the bc plane": "over 50"}, "hole_density_of_states_mass_mₑ": 15, "effective_density_of_valence_states_at_300_K_per_cm3": 1.4e+21, "valence_top_at": "Γ", "distance_to_the_next_valence_band_of_its_spin_eV": 0.33, "distance_to_the_valence_top_of_the_other_spin_eV": 1.17}, "structure": {"cell": {"a": 6.58, "b": 6.64, "c": 7.823, "alpha": 89.4, "beta": 72.93, "gamma": 81.15}, "sites": [["Gd", "2i", 0.0059, 0.5379, 0.2486], ["Gd", "2i", 0.4622, 0.2737, 0.382], ["Gd", "2i", 0.4805, 0.2634, 0.8908], ["U", "1a", 0, 0, 0], ["U", "1b", 0, 0, 0.5], ["O", "2i", 0.0735, 0.2923, 0.0164], ["O", "2i", 0.084, 0.3011, 0.4501], ["O", "2i", 0.1088, 0.8654, 0.2205], ["O", "2i", 0.3196, 0.9281, 0.4761], ["O", "2i", 0.3528, 0.9368, 0.8769], ["O", "2i", 0.3555, 0.4412, 0.6681], ["O", "2i", 0.3652, 0.4511, 0.153]], "relaxed_in": "r²SCAN+U (U = 1 eV on uranium)", "starting_structure": "a guess, made by putting other elements into another crystal's structure, and relaxing or resizing it with learned potentials"}, "ground_state": {"method": "r²SCAN+U", "program": "dft", "energy_above_hull_meV_per_atom": 0, "magnetic_order": "ferrimagnetic", "kind_of_order_is_decided_in_this_method": false}, "notes_on_the_results": {"notes": ["Electrons, whose edge lies at the zone-boundary point k = (0.5, 0, 0): 5.78 mₑ at 2° from c, 45.0 at 23° from [1−10] and 68 at 18° from [110], with a harmonic mean of 14.3. Their density-of-states mass, that of one band with both spins which would hold as many carriers as all their valleys do, is 10.5 mₑ. At the edge's own wavevector, the next band of its spin lies 0.01 eV higher. Among the states within 0.1 eV of the edge, that vertical distance falls to zero. The other spin's edge lies about 0.14 eV higher.", "Holes, whose edge lies at Γ: 63 mₑ at 9° from c, 180 at 20° from b and 200 at 22° from the normal to the bc plane, with a harmonic mean of 110. Their density-of-states mass, that of one band with both spins which would hold as many carriers as all their valleys do, is 14.6 mₑ. At the edge's own wavevector, the next band of its spin lies 0.36 eV lower. Among the states within 0.1 eV of the edge, that vertical distance falls to about 0.33 eV. The other spin's edge lies about 1.17 eV lower.", "The remaining notes are on the crystal's structure and ground state.", "The magnetic order is undecided, since the lowest states are too close to rank with confidence."], "on_the_method": {"known_error": "We have no test on magnets or on bands as narrow as its electrons' and holes', whose masses depend strongly on the functional and the U, and whose real carriers often hop as small polarons."}}, "run_times": {"this_property": ["r²SCAN+U single point with band energies, 7 runs (22 atoms, 144 k-points, spin-polarised): from 3.3 min (bands at 149 k-points) to 14 min (bands at 99 k-points) on 16 vCPUs, summing to 55 min.", "BoltzTraP2, band interpolation and Boltzmann transport (22 atoms, 13 bands, 357 irreducible k-points): 7 s on 4 vCPUs (AMD EPYC).", "Together these used 15 vCPU-hours."]}}